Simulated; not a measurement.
{"formula": "YCoPdSi2", "space_group": "I-4m2", "property": "Bader charges", "method": {"name": "r²SCAN, with Bader's analysis of the density", "program": "our DFT code", "known_error": "In our tests on over 100 crystals, our DFT code's and VASP's mean charges of an element differed by 0.01 e in the median, and by about 0.3 e at most, in perchlorates, where our DFT code's match a calculation with all the electrons."}, "notes": ["A Bader charge is not an oxidation state: in a salt it's usually smaller, and in an alloy it also counts how the atoms share the space.", "Our own script averages the atoms' charges, and gives any maximum of the density on a bond between two like atoms of a non-metal or metalloid to those atoms.", "Electrons between the atoms, as in an electride, count as an atom's unless the density has a maximum there.", "The remaining notes are on the crystal's structure and ground state.", "r²SCAN puts the magnetic metals Cr, Fe and Co too low in energy beside many of their compounds, so one that has been made can seem unstable, most of all where that element is among its competing phases.", "r²SCAN can give a metal moments that are too large, or that the real one lacks, and can choose the wrong order."], "values": {"mean_charges_e": {"Y": 1.74, "Co": -0.27, "Pd": -1.14, "Si": -0.17}, "mean_basin_volumes_Å3": {"Y": 14.7, "Co": 14.0, "Pd": 19.2, "Si": 16.0}}, "structure": {"cell": {"a": 4.032, "c": 9.833}, "sites": [["Y", "2a", 0, 0, 0], ["Co", "2c", 0, 0.5, 0.25], ["Pd", "2d", 0, 0.5, 0.75], ["Si", "4e", 0, 0, 0.3779]], "relaxed_in": "r²SCAN", "starting_structure": "a calculated one from the Open Quantum Materials Database"}, "ground_state": {"method": "r²SCAN", "program": "our DFT code", "energy_above_hull_meV_per_atom": 25, "magnetic_order": "antiferromagnetic"}, "run_times": {"this_property": ["Our DFT code, r²SCAN single point with Bader charges (10 atoms, 576 k-points, spin-polarised): 49 s on 16 vCPUs (AMD EPYC)."]}}